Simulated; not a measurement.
{"formula": "CaFe2Si4O12", "space_group": "C2", "property": "surface energy and band edges", "of": {"face": "(1 1 -1)", "terminations": ["0.5 Ca (out of CaO), with O at 0.48 Å beneath it as cut", "Ca0.5O (out of CaO), with Si at 0.39 Å beneath it as cut"]}, "method": {"name": "r²SCAN+U (U = 2.5 eV on Fe) on a slab, with HSE06 for the band edges that are marked so", "program": "dft", "known_error": "Magnets with a gap are untested, and on ten faces of other crystals ionisation energies were on average 0.8 eV too low in r²SCAN and 0.4 eV off in HSE06, and up to 1.7 and 1.1 too low. No slab in those tests had a U."}, "notes": ["The cut parts groups that share a corner in the crystal, and leaves the bridging O on only one of them. Such a face may bond again in a way that wasn't found, and lie much lower.", "The slab was started in the crystal's magnetic order, and no other was tried at the face.", "The band edges are the crystal's own, and leave out the face's states in the gap, which either side may hold.", "The moments are sizes, for each element's outermost atoms, however deep those lie. Each is within a sphere whose radius is about 0.4 of its atom's shortest bond, so a change in that bond at the face changes the value by that alone.", "The cut shares one plane's atoms unevenly between the two sides, and a face that ends in a whole plane can have very different values.", "The slab's two sides differ, so its energy and stress are their means, and any pair of numbers is in the order of the terminations.", "With a U, the d or f electrons at a face may have several states, and no other was sought.", "The slab is bare and stoichiometric. A learned potential (PET-OMat) chose its cut and starting positions, from which r²SCAN+U relaxed it, with its middle held. A reconstruction may have been missed.", "The remaining notes are on the crystal's structure and ground state.", "In our tests on oxides, the gap in r²SCAN with a U missed measured ones by 0.5 eV on average, and was about as often too wide as too narrow.", "r²SCAN+U can choose the wrong magnetic order, or give one to a crystal that really has none."], "caution": "Some of these results are doubtful; see the notes after them.", "values": {"mean_surface_energy_J_per_m2": 1.18, "ionisation_energy_eV": [7.02, 7.44], "electron_affinity_eV": [4.03, 4.45], "ionisation_energy_hse06_eV": [7.79, 8.21], "electron_affinity_hse06_eV": [3.7, 4.12], "filled_surface_states_above_valence_top_eV": 0.62, "empty_surface_states_below_conduction_bottom_eV": 0.43, "mean_tensile_surface_stress_averaged_over_directions_N_per_m": -0.6, "outer_atoms_move_out_from_slab_middle_A": [{"Ca": -0.32}, {"O": -0.13, "Ca": -0.21}], "moment_within_spheres_of_topmost_atoms_μB": [{"Fe": 3.83}, {"Fe": 3.83}], "their_moment_within_spheres_in_the_crystal_μB": [{"Fe": 3.95}, {"Fe": 4.06}]}, "structure": {"cell": {"a": 9.658, "b": 8.837, "c": 5.289, "beta": 107.18}, "sites": [["Ca", "2a", 0, -0.001, 0], ["Fe", "2a", 0, 0.5827, 0], ["Fe", "2b", 0, 0.7873, 0.5], ["Si", "4c", 0.2086, 0.2862, 0.0128], ["Si", "4c", 0.2093, 0.1079, 0.5212], ["O", "4c", 0.1142, 0.7794, 0.8913], ["O", "4c", 0.1155, 0.6247, 0.3808], ["O", "4c", 0.1357, 0.9442, 0.4399], ["O", "4c", 0.1453, 0.1783, 0.7508], ["O", "4c", 0.149, 0.4541, 0.9584], ["O", "4c", 0.1499, 0.2014, 0.2384]], "relaxed_in": "r²SCAN+U (U = 2.5 eV on Fe)", "starting_structure": "a calculated one from the Materials Project", "slab": {"atoms": 190, "thickness_A": 22.1, "surface_cell": {"a": 9.54, "b": 10.3, "gamma": 82.5}}}, "ground_state": {"method": "r²SCAN+U", "program": "dft", "energy_above_hull_meV_per_atom": 21, "magnetic_order": "antiferromagnetic"}, "notes_on_the_results": {"notes": ["Relaxing forms new Si–O bonds of 1.70 Å in place of severed ones.", "It moves Si atoms by up to 1.2 Å, so the values are of a face that has rearranged, and may no longer end as it was cut.", "The cut breaks 8.2 Ca–O (2.36 to 2.70 Å), 4.1 Fe–O (2.03 to 2.22 Å) and 4.1 Si–O (1.64 to 1.66 Å) bonds per nm², for the two new faces together."]}, "run_times": {"this_property": ["The learned potential PET-OMat, first guess at the structure, which DFT may not use (38 atoms): 11 s on 4 vCPUs (AMD EPYC).", "The learned potential PET-OMat, screening and relaxations of candidate slabs, 7 runs: from 10 s (at most 96 atoms) to 26 min (at most 200 atoms, 11 faces) on 16 vCPUs (AMD EPYC), summing to 44 min.", "r²SCAN+U single point, 28 runs (spin-polarised): from 13 s (38 atoms, 32 k-points) to 13 min (190 atoms, 9 k-points, cell with vacuum) on 16 vCPUs, summing to 1.9 h.", "r²SCAN+U single point, 4 runs (spin-polarised, cell with vacuum): from 8.2 min (114 atoms, 77 k-points) to 67 min (190 atoms, 36 k-points) on 32 vCPUs, summing to 2.0 h.", "r²SCAN+U relaxation in a fixed cell, 7 runs (spin-polarised, cell with vacuum): from 2.7 min (114 atoms, 4 k-points, 7 steps) to 28 min (190 atoms, 9 k-points, 8 steps) on 16 vCPUs, summing to 86 min.", "r²SCAN+U single point with band energies, 4 runs (spin-polarised): from 17 s (38 atoms, 20 k-points, bands at 1 k-point) to 18 min (190 atoms, 9 k-points, bands at 14 k-points, cell with vacuum) on 16 vCPUs, summing to 36 min.", "HSE06 single point with band energies (38 atoms, 20 k-points, bands at 4 k-points, spin-polarised): 56 s on 16 vCPUs (AMD EPYC).", "HSE06 single point, 3 runs (spin-polarised, cell with vacuum): from 9.4 min (114 atoms, 4 k-points) to 22 min (76 atoms, 8 k-points) on 16 vCPUs (Intel Xeon), summing to 51 min.", "Together these used 154 vCPU-hours.", "These runs were for 7 cuts of its faces together."]}}